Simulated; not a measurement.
{"formula": "Ti(H2PO4)(PO4)", "space_group": "P2_1/c", "property": "lattice thermal conductivity", "of": {"temperature_K": 600}, "method": {"name": "the phonons' Boltzmann equation with three-phonon, four-phonon and isotope scattering, and wave-like tunnelling between branches, on forces from r²SCAN+rVV10", "program": "The DFT code, phono3py 4.13 and FourPhonon 1.3, with our own scripts for the force constants", "known_error": "In our tests near 300 K, some in PBEsol, crystals that were too anharmonic for this method or had imaginary modes came out at 0.3 to 4 times the measured value."}, "notes": ["The crystal is taken as perfectly ordered, and any mixing of its elements on one kind of site, as in a solid solution, would usually lower the conductivity, and greatly if their masses differ widely.", "An element's sites are numbered in the order in which the structure lists them.", "Wavevectors q are in the reciprocal axes of the conventional cell.", "The remaining notes are on the crystal's structure and ground state.", "In a wide-gap oxide of Ti, V, Nb, Ta, Mo or W, the gap in r²SCAN+rVV10 is typically 0 to 15% below the measured edge of absorption, by our tests."], "caution": "Some of these results are doubtful; see the notes after them.", "values": {"conductivity_W_per_m_K": null}, "structure": {"cell": {"a": 5.148, "b": 6.302, "c": 18.375, "beta": 89.25}, "sites": [["Ti", "4e", 0.2386, 0.2245, 0.1679], ["H", "4e", 0.1649, 0.6928, 0.0571], ["H", "4e", 0.379, 0.1458, 0.4417], ["P", "4e", 0.2362, 0.6782, 0.9394], ["P", "4e", 0.2761, 0.7728, 0.7147], ["O", "4e", 0.0292, 0.2637, 0.5772], ["O", "4e", 0.0713, 0.7718, 0.7758], ["O", "4e", 0.2196, 0.0698, 0.4289], ["O", "4e", 0.2416, 0.5784, 0.6658], ["O", "4e", 0.2457, 0.5337, 0.1655], ["O", "4e", 0.304, 0.7216, 0.0218], ["O", "4e", 0.4527, 0.2714, 0.7519], ["O", "4e", 0.4582, 0.7256, 0.3973]], "relaxed_in": "r²SCAN+rVV10", "starting_structure": "a calculated one from the Materials Project"}, "ground_state": {"method": "r²SCAN+rVV10", "program": "dft", "energy_above_hull_meV_per_atom": 9, "magnetic_order": "none"}, "notes_on_the_results": {"notes": ["The conductivity isn't settled, since the calculation gives its phonons a mean width of 32.4% of their frequencies, counting none as over 100%, which is too wide for the method, whose limit is 8%. That width may be the method's error, since the crystal has stiff bonds, with phonons up to 3610 cm⁻¹, and where such bonds swing, as in a molecular ion, this method can overstate four-phonon scattering. Without four-phonon scattering, whose calculated rates are unsure once they are so high, the mean width would be 6.1%. The fitted force constants give no imaginary phonon.", "Much of the heat would pass by tunnelling between modes, which this method overestimates in a crystal of weakly bound layers, chains or molecules. The solution itself came to 1.62 W/(m K), as a mean over directions. That and the figures below may be far off, and count as no values. In our tests, crystals that were too anharmonic mostly came out at 0.4 to 0.9 times their measured conductivities, but CuI at 4 times. The force constants were fitted to the forces in 70 randomly displaced supercells, with Born charges found by perturbation theory with r²SCAN.", "By direction, the solution came to 1.96 W/(m K) along a, 1.50 along b and 1.38 along c. The lowest isn't settled, since much of it is tunnelling between modes, which this method overestimates across weakly bound layers or chains.", "The heat capacity is 2.90 MJ/(m³ K). In displacements as large as classical thermal motion's, the cubic forces are 19% of the harmonic ones. The strongest bonds set that figure, which says little of a loosely held atom. Over all the modes, most of which carry little heat, the phonons' widths are on average 32.4% of their frequencies, and would be 6.1% without four-phonon scattering. Four-phonon collisions make 52% of the scattering of those that carry the heat.", "Half of the heat is carried by phonons below 85 cm⁻¹, and nine tenths below 305, in a spectrum that reaches 3610 and whose widest gap runs from 1283 to 3429. Half is carried by free paths of over 0.65 nm, in modes that hold 2.1% of the heat capacity. Half is carried by phonons that are faster than 2.4 km/s, and half by those that live longer than 0.31 ps. These medians follow whichever modes still carry the heat, so more scattering can raise them.", "By frequency, in steps of 100 cm⁻¹ from zero, the shares of the heat are 54, 24, 11, 4, 2 and 0%, with 5% above 600. By branch, counted from the lowest at each wavevector, the first 6 carry 17, 15, 4, 6, 3 and 3%, and the other 150 together 52%.", "These are the 8 modes with the largest shares of the heat on this mesh of 75 wavevectors, each with its number of equivalent wavevectors, its frequency, speed and lifetime, and their joint share: branch 1 at q = (0, 1/5, 1/3), ×4, 36 cm⁻¹, 3.4 km/s, 2.5 ps, 6.1%; branch 2 at q = (0, 0, 1/3), ×2, 22 cm⁻¹, 4.1 km/s, 4.8 ps, 4.8%; branch 2 at q = (0, 1/5, 0), ×2, 31 cm⁻¹, 3.3 km/s, 3.1 ps, 4.5%; branch 1 at q = (0, 0, 1/3), ×2, 16 cm⁻¹, 2.4 km/s, 12 ps, 4.3%; branch 2 at q = (0, 1/5, 1/3), ×4, 39 cm⁻¹, 3.0 km/s, 2.2 ps, 4.3%; branch 1 at q = (0, 1/5, 0), ×2, 27 cm⁻¹, 2.8 km/s, 3.6 ps, 3.7%; branch 4 at q = (1/5, 0, 0), ×2, 46 cm⁻¹, 3.2 km/s, 1.1 ps, 2.0%; branch 3 at q = (0, 0, 1/3), ×2, 25 cm⁻¹, 1.7 km/s, 7.0 ps, 1.2%. The modes nearest Γ also stand for the longer waves that the mesh misses, so their shares, and those of the lowest frequencies, depend on the mesh. The four-phonon rates are sampled at random, so the lifetime and share of a mode that is scattered mostly that way can be far off.", "It would be 28% higher without four-phonon scattering, the same with one isotope of each element, and the same by relaxation times, which treat every collision as resisting the flow. Tunnelling between modes gives 83% of it, or 1.3 W/(m K), which is left out of the shares of the heat above. In grains of 100 nm, whose walls scatter every phonon, it is 1.61 W/(m K), or 99% as much. That includes 1.3 W/(m K) of tunnelling, which was calculated again with the walls' scattering added to the modes' widths. Of the heat in those grains, tunnelling aside, half is carried below 91 cm⁻¹ and nine tenths below 306, and the lowest three branches carry 34%. Tunnelling isn't calculated again for the mean values without four-phonon scattering and with one isotope of each element, but is held at 1.3 W/(m K).", "By the fitted force constants, the lowest optical mode at Γ is 38 cm⁻¹, moving the atoms mostly along b, with 51% of its kinetic energy on O, 25% on Ti and 24% on P (17% on P2); and the lowest mode of the waves that double the cell, at q = (0, 0, 1/2), is 22 cm⁻¹, moving the atoms mostly along b, with 53% of its kinetic energy on O, 25% on P (14% on P2 and 11% on P1) and 22% on Ti. Under 40 cm⁻¹ the fit can be off by tens of cm⁻¹, and can hide a weak instability. A mode can be low because its atoms are heavy, so these shares needn't show which atom is held most loosely.", "At 600 K its phonons are strongly damped. Heat then also shifts their frequencies, which is left out, and can change the value by a third or more. The widths and the four-phonon share may be too high, and the conductivity too low, since the crystal has stiff bonds, with phonons up to 3610 cm⁻¹, and where such bonds swing, as in a molecular ion, this method can overstate four-phonon scattering. Hydrogen's zero-point motion is large, and its effect on the force constants is left out. In our test, r²SCAN gave LiH 1.5 times its measured conductivity, and NaH 3 times a pressed pellet's.", "In its harmonic spectrum, by frozen waves, a mode at Γ or on the zone's boundary is too soft, beside the calculation's noise, to be sure of its frequency or that it's real."]}, "run_times": {"this_property": ["Drawing of randomly displaced supercells: 10 s on 4 vCPUs (Intel Xeon).", "r²SCAN+rVV10 single point, 74 runs: from 8 s (208 atoms, 1 k-point) to 85 s (260 atoms, 2 k-points) on 16 vCPUs, summing to 33 min.", "r²SCAN DFPT permittivity and Born charges with their ground state (52 atoms, 16 k-points, further k-points of its own for the field's response): 47 s on 16 vCPUs (AMD EPYC).", "phono3py and FourPhonon, phonon Boltzmann transport with three-phonon scattering and randomly sampled four-phonon processes, after a fit of force constants to given forces (52 atoms, 75 three-phonon q-points): 30 min on 16 vCPUs (AMD EPYC).", "Together these used 17 vCPU-hours."]}}